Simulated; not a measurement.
{"material": "amorphous SiO₂/largely crystalline HfO₂ with an oxide layer of 50% Nb and 50% Sc, at 10.9×10¹⁴ cations/cm²", "family": "thinner and thicker dipole layers between amorphous silica and largely crystalline hafnia", "design": {"dopant": "Nb", "codopant": "Sc", "share": 50, "cations": 12}, "added_cations_1e14_per_cm2": {"Nb": 5.44, "Sc": 5.44}, "method": "Learned potentials made this structure. NEP89 quenched the two films, and PET-MAD relaxed them, and then, with every mass set to 25 u, melted the middle of the stack at 5000 K, held it at 3200 K for 4.5 ps, cooled it to 1400 K in 9 ps and then to 100 K, and relaxed it. r²SCAN at 500 eV (PAW, Γ point, dipole correction) then relaxed it for up to 12 steps, towards 0.12 eV/Å. Atoms tagged 0 stayed where the potentials put them, and those tagged 2 moved as one body. The undoped stacks' and crystalline oxides' values were calculated beforehand in the DFT code, with the same PAW files. A threshold shift is the vacuum step of a blank, which is the same stack with a layer of HfO₂, less this stack's. The blank's layer has as many cations as this one. What HSE06 adds to the blank is taken from a blank with eight. No cell was tested for whether bonds still join the silica to the hafnia.", "check_against_measurements": "At this dose the method failed its check. With La, Al and Y, mean shifts from the blank were 0.37 V off, where predicting no shift gives 0.29, though the three came out in the measured order. From the stack with no layer, which wasn't the check's zero, they were 0.20 V off. The measured values were interpolated or scaled from other doses, and the other elements and quantities are unchecked at this one. No measured shift was compared for Nb. Measured with Sc alone, in other stacks: −0.05 V for a whole film of its oxide, with fixed charge taken out (Adachi et al., ECS Transactions 11(4), 157, 2007).", "limits": "There is no silicon channel, gate metal or fixed charge, and the layer was put at the interface by hand. The potentials have no explicit long-range electrostatics. PET-MAD's energies favour large dipoles more than r²SCAN's do, so it probably exaggerates differences between layers. The slab's free faces can set its gap. The melt's height is fixed by an assumed volume for each oxide, which the added thickness mostly repeats.", "note": "This is one small glass. Its step scatters from glass to glass by 0.6 to 1.2 V, depending on the layer, so only the mean of many is a prediction. A state's shares are as the DFT code divides it among the atoms, and another division would give other shares.", "zero_of_the_shifts": "The blank only adds HfO₂ to HfO₂, which should shift nothing, yet its vacuum step lies 0.41 ± 0.05 V from that of the stack with no layer, for an unknown cause. So the zero of these shifts is unsure by about that much, and those from the blank were mostly more negative than the measured ones. This layer's mean shift is negative from the blank and positive from the stack with no layer, so the calculation doesn't show which way it moves a threshold.", "threshold_shift_of_all_cells_V": {"mean": -0.199, "standard_error": 0.065, "cells": 128, "mean_from_the_stack_with_no_layer": 0.211}, "r2SCAN": {"vacuum_step_hafnia_less_silica_eV": -2.224, "slab_gap_eV": 3.536, "highest_filled_state_shares": {"Si": 0.03, "O": 0.95, "Hf": 0.0, "Nb": 0.0, "Sc": 0.02}, "lowest_empty_state_shares": {"Si": 0.0, "O": 0.33, "Hf": 0.07, "Nb": 0.59, "Sc": 0.01}, "threshold_shift_V": 0.701, "largest_force_left_eV_per_angstrom": 0.07, "dopants": {"Nb": {"effective_coordination_number": 4.87, "oxygen_bond_angstrom": 1.935, "share_of_its_oxygens_on_Si": 0.04, "share_of_its_oxygens_on_Hf": 0.44}, "Sc": {"effective_coordination_number": 4.63, "oxygen_bond_angstrom": 2.049, "share_of_its_oxygens_on_Si": 0.17, "share_of_its_oxygens_on_Hf": 0.46}}, "Si_O_Si_bridges": 46, "oxygens_on_one_Si": 4, "O_O_bonds": 0}, "structure_from_the_learned_potentials": {"cell_angstrom": [10.5, 10.5, 31.0], "elements": "Si O O O O O O O O O Si Si O Si O O O O O Si O O Si Si Si O O Si O O O O O Si Si Si Si O O O Si O Si O O Si O Si O O O O O O O Si Si O O Si O Si Si O O Si O O O O O Si Hf Hf O Hf Hf O O O Hf O Hf O O O O O O O O O O O Hf Hf O O O O O O O O O O O Hf O O O Hf O Hf Hf O Hf O O Hf O Hf Hf O O Hf O O Hf O O Hf Hf O Hf O O O Hf O Hf O O Hf O O O O O O O O O O Nb Nb O Sc Sc O O O Nb Nb O Nb Sc O O O O Sc Sc Sc O Nb O O O O", "tags": "010010000000111110100001100110100011110101010110101010110010011000011110111212122212222222211122112221121221121212111212122211122111212111121221111111111111111111111111111111111111", "positions_angstrom": [[1.001, 0.464, 6.471], [0.728, 8.994, 9.981], [0.733, 9.462, 5.844], [10.414, 1.648, 6.13], [2.41, 9.626, 11.902], [9.079, 9.995, 8.808], [3.467, 5.588, 7.683], [7.79, 6.24, 5.483], [2.524, 7.428, 5.858], [0.857, 7.606, 7.796], [3.625, 1.691, 6.935], [9.263, 5.832, 6.066], [8.427, 0.9, 12.388], [4.02, 9.684, 11.808], [6.199, 2.394, 12.483], [8.485, 3.536, 12.408], [6.987, 5.724, 12.534], [1.061, 4.887, 8.033], [9.96, 9.486, 12.472], [0.24, 6.236, 8.426], [2.949, 3.075, 7.421], [9.174, 3.035, 8.163], [0.988, 7.881, 6.194], [8.193, 4.993, 11.742], [3.024, 4.401, 11.415], [4.939, 6.402, 5.535], [7.831, 2.153, 6.105], [10.127, 0.558, 12.182], [0.216, 6.239, 10.008], [4.55, 7.909, 7.615], [4.855, 1.868, 10.328], [6.599, 3.22, 8.163], [0.977, 0.293, 8.077], [2.572, 4.368, 8.296], [7.688, 2.252, 11.877], [0.071, 10.324, 9.351], [0.485, 5.994, 11.585], [7.498, 9.145, 10.701], [10.41, 6.859, 5.473], [4.613, 8.201, 12.179], [3.802, 6.824, 6.65], [7.772, 2.219, 10.268], [9.294, 2.764, 6.539], [7.997, 4.732, 10.108], [5.089, 1.95, 6.267], [4.326, 7.088, 10.983], [2.913, 4.079, 9.833], [7.906, 3.385, 9.14], [0.382, 1.449, 13.238], [3.947, 0.714, 8.168], [4.48, 0.514, 12.61], [9.305, 6.053, 7.69], [0.003, 0.875, 10.61], [6.349, 5.993, 7.645], [4.074, 5.624, 11.643], [4.736, 1.992, 11.938], [7.565, 9.588, 9.139], [6.233, 4.165, 5.708], [1.107, 7.361, 12.15], [6.339, 5.727, 6.038], [6.504, 0.295, 8.913], [4.984, 0.567, 9.37], [1.719, 8.406, 11.082], [2.498, 0.951, 6.023], [7.126, 8.416, 8.12], [6.422, 2.822, 6.576], [9.533, 4.225, 5.813], [9.503, 5.837, 12.161], [5.522, 7.054, 9.9], [3.6, 3.108, 12.227], [4.481, 9.829, 10.262], [5.906, 7.376, 8.35], [1.799, 2.923, 21.398], [8.98, 2.878, 21.347], [5.339, 9.524, 19.934], [8.851, 7.006, 25.098], [3.638, 5.503, 20.166], [1.847, 8.26, 23.514], [0.151, 9.446, 21.848], [1.85, 0.286, 23.708], [3.6, 9.672, 23.997], [5.35, 8.26, 23.516], [3.581, 0.227, 20.137], [0.103, 5.856, 25.522], [3.6, 3.049, 25.469], [8.85, 5.534, 23.712], [0.1, 8.296, 25.47], [5.348, 3.01, 23.512], [7.096, 3.048, 25.468], [7.099, 8.299, 25.473], [3.601, 0.609, 25.522], [9.423, 1.656, 16.447], [3.618, 4.202, 21.877], [7.347, 0.595, 18.071], [3.6, 4.421, 23.997], [0.1, 9.671, 24.0], [5.464, 10.359, 16.145], [4.184, 2.999, 17.165], [0.101, 3.048, 25.467], [7.099, 0.609, 25.527], [1.85, 3.011, 23.512], [7.098, 9.137, 21.795], [0.114, 1.603, 21.66], [3.601, 5.858, 25.525], [3.256, 8.57, 17.802], [8.849, 8.26, 23.516], [5.352, 0.285, 23.708], [7.037, 5.328, 19.996], [8.33, 6.825, 20.113], [5.349, 5.535, 23.709], [3.65, 1.677, 21.528], [7.1, 9.671, 24.002], [1.152, 3.161, 16.92], [1.852, 7.006, 25.096], [5.37, 2.819, 21.349], [8.463, 3.915, 19.666], [7.106, 0.13, 20.066], [8.849, 0.284, 23.713], [3.823, 5.803, 18.094], [5.351, 1.756, 25.096], [5.487, 6.591, 20.45], [8.85, 1.757, 25.097], [5.349, 7.006, 25.098], [7.098, 5.86, 25.522], [3.577, 9.467, 21.86], [0.164, 0.242, 20.157], [7.169, 1.61, 21.418], [0.101, 0.609, 25.523], [1.851, 1.758, 25.096], [8.901, 9.569, 19.946], [0.108, 4.093, 21.83], [9.008, 8.131, 21.393], [7.098, 4.422, 23.997], [6.907, 5.622, 18.019], [0.101, 4.422, 23.997], [1.809, 1.504, 19.794], [0.253, 6.501, 17.513], [5.261, 4.131, 19.824], [5.183, 8.217, 21.469], [1.853, 5.536, 23.706], [5.392, 1.392, 17.489], [3.596, 8.3, 25.468], [8.849, 3.01, 23.514], [8.532, 2.782, 17.881], [2.077, 6.861, 19.603], [2.904, 7.551, 10.316], [6.89, 8.235, 13.862], [0.242, 7.0, 21.517], [6.67, 2.982, 17.269], [9.282, 4.474, 17.132], [1.866, 9.442, 20.034], [7.083, 4.208, 21.849], [2.281, 3.999, 19.701], [1.451, 8.376, 16.225], [1.775, 7.974, 21.334], [6.66, 8.966, 15.72], [5.742, 7.263, 15.8], [8.963, 10.245, 17.038], [2.538, 2.674, 18.193], [7.852, 8.442, 17.194], [3.416, 0.656, 18.051], [0.217, 4.062, 14.647], [2.255, 6.982, 17.608], [1.97, 9.942, 17.022], [0.347, 10.256, 17.989], [0.541, 4.805, 16.254], [8.032, 9.284, 12.559], [3.386, 6.963, 21.696], [5.35, 1.468, 19.593], [1.515, 4.78, 11.886], [2.216, 5.713, 16.114], [8.615, 6.499, 17.401], [0.424, 2.03, 15.084], [5.342, 4.709, 17.053], [1.857, 0.708, 15.708], [6.737, 6.191, 14.442], [8.306, 6.219, 15.365], [9.22, 1.616, 19.546], [8.185, 10.0, 15.207], [5.778, 4.773, 15.096]]}, "structure_after_r2SCAN": {"cell_angstrom": [10.5, 10.5, 31.0], "elements": "Si O O O O O O O O O Si Si O Si O O O O O Si O O Si Si Si O O Si O O O O O Si Si Si Si O O O Si O Si O O Si O Si O O O O O O O Si Si O O Si O Si Si O O Si O O O O O Si Hf Hf O Hf Hf O O O Hf O Hf O O O O O O O O O O O Hf Hf O O O O O O O O O O O Hf O O O Hf O Hf Hf O Hf O O Hf O Hf Hf O O Hf O O Hf O O Hf Hf O Hf O O O Hf O Hf O O Hf O O O O O O O O O O Nb Nb O Sc Sc O O O Nb Nb O Nb Sc O O O O Sc Sc Sc O Nb O O O O", "tags": "010010000000111110100001100110100011110101010110101010110010011000011110111212122212222222211122112221121221121212111212122211122111212111121221111111111111111111111111111111111111", "positions_angstrom": [[1.001, 0.464, 6.471], [0.72, 8.99, 9.98], [0.733, 9.462, 5.844], [10.414, 1.648, 6.13], [2.41, 9.63, 11.886], [9.079, 9.995, 8.808], [3.467, 5.588, 7.683], [7.79, 6.24, 5.483], [2.524, 7.428, 5.858], [0.857, 7.606, 7.796], [3.625, 1.691, 6.935], [9.263, 5.832, 6.066], [8.515, 0.964, 12.38], [4.021, 9.681, 11.802], [6.217, 2.338, 12.513], [8.45, 3.59, 12.41], [7.002, 5.812, 12.39], [1.061, 4.887, 8.033], [10.038, 9.546, 12.436], [0.24, 6.236, 8.426], [2.949, 3.075, 7.421], [9.174, 3.035, 8.163], [0.988, 7.881, 6.194], [8.219, 5.025, 11.68], [3.05, 4.4, 11.402], [4.939, 6.402, 5.535], [7.831, 2.153, 6.105], [10.19, 0.608, 12.111], [0.23, 6.258, 10.007], [4.55, 7.909, 7.615], [4.87, 1.864, 10.336], [6.599, 3.22, 8.163], [0.977, 0.293, 8.077], [2.572, 4.368, 8.296], [7.701, 2.276, 11.886], [0.073, 10.314, 9.332], [0.514, 5.996, 11.575], [7.522, 9.191, 10.716], [10.41, 6.859, 5.473], [4.6, 8.197, 12.177], [3.802, 6.824, 6.65], [7.76, 2.24, 10.281], [9.294, 2.764, 6.539], [8.039, 4.748, 10.064], [5.089, 1.95, 6.267], [4.327, 7.09, 10.976], [2.941, 4.073, 9.825], [7.906, 3.385, 9.14], [0.517, 1.518, 13.094], [3.947, 0.714, 8.168], [4.461, 0.513, 12.613], [9.305, 6.053, 7.69], [0.024, 0.911, 10.541], [6.349, 5.993, 7.645], [4.093, 5.622, 11.633], [4.748, 1.982, 11.942], [7.565, 9.588, 9.139], [6.233, 4.165, 5.708], [1.124, 7.36, 12.16], [6.339, 5.727, 6.038], [6.504, 0.295, 8.913], [4.987, 0.568, 9.368], [1.716, 8.406, 11.078], [2.498, 0.951, 6.023], [7.126, 8.416, 8.12], [6.422, 2.822, 6.576], [9.533, 4.225, 5.813], [9.532, 5.833, 12.147], [5.526, 7.06, 9.9], [3.624, 3.114, 12.231], [4.493, 9.829, 10.264], [5.906, 7.376, 8.35], [2.042, 2.952, 21.167], [9.23, 2.912, 21.103], [5.578, 9.548, 19.7], [9.104, 7.026, 24.863], [3.874, 5.54, 19.94], [2.101, 8.28, 23.279], [0.406, 9.483, 21.612], [2.104, 0.306, 23.473], [3.853, 9.692, 23.762], [5.603, 8.28, 23.281], [3.822, 0.264, 19.921], [0.357, 5.876, 25.286], [3.853, 3.069, 25.234], [9.104, 5.554, 23.477], [0.354, 8.316, 25.235], [5.602, 3.03, 23.277], [7.35, 3.068, 25.233], [7.353, 8.319, 25.238], [3.855, 0.629, 25.287], [9.624, 1.667, 16.22], [3.874, 4.24, 21.646], [7.573, 0.62, 17.851], [3.854, 4.441, 23.762], [0.354, 9.691, 23.765], [5.623, 10.373, 15.985], [4.398, 3.02, 16.962], [0.354, 3.068, 25.232], [7.353, 0.629, 25.292], [2.104, 3.031, 23.277], [7.341, 9.181, 21.568], [0.35, 1.634, 21.431], [3.854, 5.878, 25.29], [3.494, 8.596, 17.551], [9.103, 8.28, 23.281], [5.606, 0.305, 23.473], [7.276, 5.355, 19.782], [8.556, 6.857, 19.93], [5.602, 5.555, 23.474], [3.894, 1.713, 21.311], [7.353, 9.691, 23.767], [1.337, 3.217, 16.736], [2.105, 7.026, 24.861], [5.614, 2.854, 21.114], [8.715, 3.961, 19.432], [7.342, 0.155, 19.84], [9.103, 0.304, 23.478], [4.051, 5.836, 17.891], [5.604, 1.776, 24.861], [5.726, 6.615, 20.243], [9.103, 1.777, 24.862], [5.603, 7.026, 24.863], [7.352, 5.88, 25.287], [3.826, 9.501, 21.629], [0.402, 0.28, 19.914], [7.425, 1.644, 21.177], [0.354, 0.629, 25.288], [2.105, 1.778, 24.86], [9.143, 9.609, 19.718], [0.357, 4.128, 21.598], [9.252, 8.18, 21.163], [7.352, 4.442, 23.762], [7.145, 5.653, 17.822], [0.355, 4.442, 23.762], [2.053, 1.539, 19.586], [0.474, 6.541, 17.295], [5.504, 4.156, 19.584], [5.429, 8.249, 21.233], [2.106, 5.556, 23.47], [5.619, 1.431, 17.283], [3.85, 8.32, 25.232], [9.103, 3.03, 23.278], [8.764, 2.831, 17.646], [2.299, 6.895, 19.378], [2.903, 7.55, 10.313], [6.896, 8.252, 13.761], [0.48, 7.043, 21.291], [6.898, 3.012, 17.07], [9.489, 4.524, 16.882], [2.114, 9.473, 19.795], [7.326, 4.234, 21.62], [2.529, 4.025, 19.479], [1.65, 8.417, 16.012], [2.015, 8.011, 21.098], [6.794, 8.952, 15.625], [5.874, 7.264, 15.73], [9.175, 10.261, 16.795], [2.753, 2.695, 17.968], [8.057, 8.482, 17.052], [3.64, 0.677, 17.843], [0.416, 4.13, 14.444], [2.48, 7.022, 17.38], [2.204, 9.977, 16.793], [0.584, 10.309, 17.768], [0.765, 4.863, 16.042], [8.112, 9.352, 12.557], [3.63, 7.011, 21.467], [5.584, 1.494, 19.387], [1.541, 4.78, 11.865], [2.451, 5.75, 15.9], [8.828, 6.528, 17.183], [0.645, 2.096, 14.908], [5.557, 4.73, 16.888], [2.095, 0.768, 15.512], [6.849, 6.237, 14.296], [8.451, 6.317, 15.165], [9.474, 1.663, 19.306], [8.307, 9.961, 14.992], [5.945, 4.783, 14.942]]}, "run_times": ["melt and quench of 2 cells with the learned potential PET-MAD, 64 runs (180 atoms): 2,268 to 5,567 s each on 4 vCPUs (AMD EPYC, Intel Xeon).", "r²SCAN relaxation, 128 runs (180 atoms): 93 to 1,139 s each on 16 vCPUs (AMD EPYC, Intel Xeon).", "HSE06 single point, 4 runs (180 atoms): 490 to 1,133 s each on 16 vCPUs (AMD EPYC, Intel Xeon)."]}